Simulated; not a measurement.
{"defect": "interstitial C", "place": "0.5 Å into the amorphous HfO₂ from interface 2, amorphous InGaZn₄O₇ over amorphous HfO₂", "stack": "amorphous HfO₂ on amorphous InGaZn₄O₇", "series": ["interstitial C in a stack of amorphous HfO₂ on amorphous InGaZn₄O₇, by its depth at interface 2, amorphous InGaZn₄O₇ over amorphous HfO₂"], "model": "The clean cell has 263 atoms and is 11.0 × 11.0 Å in the plane. It repeats 14 Å of amorphous InGaZn₄O₇ and 12 Å of amorphous HfO₂, with no vacuum. The periodic stack has 14 Å of amorphous InGaZn₄O₇ and 12 Å of amorphous HfO₂, with two abrupt interfaces and no hydrogen. Both glasses were melted and quenched together, with walls to keep their cations from mixing, on the learned potential NEP89, and then annealed on the learned potential PET-MAD, while a restraint kept the layers from polarising along the normal. This one was chosen from 10 that r²SCAN relaxed, by their energies, gaps, built-in fields and odd coordinations. r²SCAN aged it by keeping whichever of 560 local disturbances lowered it, and relaxed its atoms and its period at a fixed area. It is one model of many possible local structures.", "method": "Plane-wave PAW DFT in our DFT code, with waves that fade out about a cutoff of 510 eV and end at 561, the one k-point (¼, ¼, ¼) and 0.01 eV of Gaussian smearing. The meta-GGA r²SCAN and the screened hybrid HSE06 each relaxed all the atoms, at a fixed lattice. The learned potential PET-MAD, which knows no charge, relaxed 80 starts near this site and proposed 32 forms. Rough neutral single points, and then the relaxed states' orbitals, suggested which charges could be stable with the Fermi level between about -0.2 and 4.1 eV on HSE06's scale below. No charge past ±4 was tried, nor past ±2 in a cell that differs from the clean one only by an O atom or an added H. r²SCAN relaxed the likeliest forms, and some that were built by rule, with the charge +4, +3, +2 or 0. In each charge that it held, it also relaxed any new form among the lowest two that another learned potential found from those forms and 32 or more distortions. That search had two rounds, whose starts and forms are counted together, repeats included. The second had more and other distortions, and handed up to twice as many forms to r²SCAN. In the end, in the model of the images, one Gaussian and its dipole were replaced, unless that gave a lower energy, by three Gaussian charges of either sign, at the defect's centre and 4 Å above and below it, which add up to its own and are fitted to the far atoms' potential. The forms were then ranked again. HSE06 relaxed the lowest of them and further starts, with the charge +4, +3 or +2. Each charge's lowest state was then solved again, in every functional, with a free spin and a search for lower electronic states. A charge counts only if it stays at the defect. Its periodic images are removed by this study's own solution of Komsa and Pasquarello's model, with a Gaussian charge and a fitted dipole between layers of calculated permittivity, lined up at the far atoms. As a check, HSE06 relaxed each state again in a cell of twice the area, without that search. A layer's band edges are calculated apart, in the same functional on a k-mesh, and lined up by the potential at its inner atoms. They are the bulk material's, and lack a thin layer's confinement, though a monolayer's are those of the lone sheet. A crystal's have r²SCAN's shift from spin–orbit coupling, which nothing else has, and a glass's lie in the tails of its bands. No energy has vibrations or temperature.", "known_errors": "Against 10 measured levels of dangling bonds at Si and SiC under SiO₂, HSE06 was 0.58 eV off on average (28% of the gap). That failed our check, as it did no better between like cases than predicting no change. On Si its +1/0 levels were on average 0.31 eV too low (28%), and its 0/−1 levels 0.13 eV too high (12%). On SiC those of a C adatom over a second-layer C, which may not be the measured centre, were 2.01 eV too high (62%). Against 46 measured levels of main-group defects in bulk crystals, placed in the middle of such stacks' channels, HSE06 gave a value for 43, and was 0.13 eV off on average (7% of the gap). That missed our marks, but beat predicting no change between like cases. Against 24 measured levels of transition metals placed likewise, HSE06 was 0.18 eV off on average (13% of the gap). That passed our check. Against 9 measured levels in insulators, which are less surely assigned, HSE06 gave a value for 7, and was 0.54 eV off on average (8% of the insulator's calculated gap), mostly too low. That missed our marks, but beat predicting no change between like cases. Against 36 measured valence offsets at insulators, HSE06 was 0.73 eV off on average (36% of their size), mostly too low. That missed our marks, but beat predicting no change between like cases. HSE06's isotropic hyperfine couplings were a median of 22% from 9 measured ones. That missed our marks, but beat predicting no change between like cases. A 4×4 k-mesh moved r²SCAN's formation energies of seven defects by up to 0.03 eV (about 1%) in a stack on Si that is 12 Å wide, and a Si vacancy's by 0.18 eV (about 5%) in one of 11 Å. The search for forms had one round unless the method says two, and it can miss a lower one, above all in a glass. After one round, a harder search put some charge over 0.1 eV lower in r²SCAN in 18 of 70 random defects, by 0.55 eV on average (19% of those formation energies) and up to 1.3. After two, a third round did so in 8 of 50 others, by 0.47 eV on average (23% of those formation energies) and up to 1.0. A state with fewer than two unpaired electrons had our DFT code's light search for lower electronic states, and its standard one lowered none of 180 such states. In 139 defects, VASP's r²SCAN levels on the same structures differed by 0.02 eV on average (0.8% of the first layer's HSE06 gap).", "notes": ["In charge +2 the atoms ended in different forms in HSE06 and r²SCAN, so part of their difference is one of structure.", "A cell of twice the area moves HSE06's energy of charge +3 by -0.20 eV, so the values aren't converged to better than that.", "In a cell of twice the area, charge +3 and +2 relaxed to other bonds, which is part of its change there.", "In HSE06's charge +4 the atoms that have moved or rebonded reach nearly or right across the cell, so that form may need its own periodic images. ", "The defect may have further levels in its own layer's wider gap, since a charge whose orbital lies in the bands of amorphous InGaZn₄O₇ can't be kept on it here.", "In charge +4 it lies 1.8 Å into the amorphous HfO₂ from interface 2, amorphous InGaZn₄O₇ over amorphous HfO₂.", "At a level outside the gap of amorphous InGaZn₄O₇, one of the two charges would in time give its carrier to those bands. It stays at the defect here, since this thin cell's gap is wider or its own atoms hold it."], "conventions": "Edges, levels and orbitals count from each functional's own valence edge of amorphous InGaZn₄O₇, where that layer comes nearest to the defect. A formation energy has the Fermi level there, and exchanges atoms with graphite. A solid element has its r²SCAN structure, a dense k-mesh, and no spin unless it's Cr, Mn, Fe, Co or Ni. Atoms keep their numbers in the clean stack. The near atoms' places count from the defect's centre, with z across the layers. Each is at its periodic image nearest that, so a bond may cross the cell's edge. An IAO charge is an atom's charge in our DFT code's intrinsic atomic orbitals. A distortion includes any shift of whole layers against each other, which so small a cell can exaggerate.", "band_edges_eV": {"HSE06": {"amorphous InGaZn₄O₇": {"valence": 0.0, "conduction": 2.47}, "amorphous HfO₂": {"valence": 0.0, "conduction": 5.55}}, "HISS": {"amorphous InGaZn₄O₇": {"valence": 0.0, "conduction": 3.4}, "amorphous HfO₂": {"valence": -0.04, "conduction": 6.32}}, "TASK": {"amorphous InGaZn₄O₇": {"valence": 0.0, "conduction": 2.25}, "amorphous HfO₂": {"valence": -0.19, "conduction": 5.13}}, "r²SCAN": {"amorphous InGaZn₄O₇": {"valence": 0.0, "conduction": 1.32}, "amorphous HfO₂": {"valence": -0.12, "conduction": 4.33}}}, "lowest held charges as the Fermi level rises through the gap of amorphous InGaZn₄O₇": {"HSE06": ["+4"], "HISS": ["+4"], "TASK": ["+4", "+2"], "r²SCAN": ["+4"]}, "charge_transition_levels": [{"charges": "+4/+3", "eV": {"HSE06": 3.87, "HISS": 4.35, "TASK": 3.3, "r²SCAN": 2.74}, "against amorphous InGaZn₄O₇": {"over the conduction edge": ["HSE06", "HISS", "TASK", "r²SCAN"]}, "in_HSE06": {"both_charges_can_be_the_lowest": false, "mass_weighted_distortion_angstrom_root_u": 19.6, "note": "The two charges differ in their bonds, so the distortion and any relaxation energy include that rebonding, which may have a barrier.", "from the edges of amorphous InGaZn₄O₇, eV": {"over_valence": 3.87, "under_conduction": -1.4}, "from the edges of amorphous HfO₂, eV": {"over_valence": 3.88, "under_conduction": 1.68}, "at the fixed atoms of charge +3": {"vertical_level_eV": 1.06, "relaxation_energy_eV": 2.81}}}, {"charges": "+4/+2", "eV": {"HSE06": 2.92, "HISS": 3.4, "TASK": 2.16, "r²SCAN": 1.94}, "against amorphous InGaZn₄O₇": {"over the conduction edge": ["HSE06", "HISS", "r²SCAN"], "in the gap": ["TASK"]}, "in_HSE06": {"both_charges_can_be_the_lowest": true, "mass_weighted_distortion_angstrom_root_u": 27.5, "note": "The two charges differ in their bonds, so the distortion and any relaxation energy include that rebonding, which may have a barrier.", "from the edges of amorphous InGaZn₄O₇, eV": {"over_valence": 2.92, "under_conduction": -0.45}, "from the edges of amorphous HfO₂, eV": {"over_valence": 2.93, "under_conduction": 2.63}}}, {"charges": "+3/+2", "eV": {"HSE06": 1.97, "HISS": 2.45, "TASK": 1.02, "r²SCAN": 1.13}, "against amorphous InGaZn₄O₇": {"in the gap": ["HSE06", "HISS", "TASK", "r²SCAN"]}, "in_HSE06": {"both_charges_can_be_the_lowest": false, "mass_weighted_distortion_angstrom_root_u": 16.8, "note": "The two charges differ in their bonds, so the distortion and any relaxation energy include that rebonding, which may have a barrier.", "from the edges of amorphous InGaZn₄O₇, eV": {"over_valence": 1.97, "under_conduction": 0.5}, "from the edges of amorphous HfO₂, eV": {"over_valence": 1.98, "under_conduction": 3.58}, "eV in a cell of twice the area": 2.18}}], "U = E(q+1) + E(q−1) − 2E(q), in eV, by q": {"+3": {"HSE06": -1.9, "HISS": -1.9, "TASK": -2.27, "r²SCAN": -1.61}}, "charge_states": [{"charge": "+4", "formation_energy_eV": {"HSE06": -8.97, "HISS": -10.98, "r²SCAN": -5.12}, "in_HSE06": {"net_spin_moment_mu_B": 0, "atoms": [{"atom": "C264", "bonds_angstrom": {"O255": 1.232, "O108": 1.302, "O211": 1.308}, "bond_angles_degrees": [113.2, 121.3, 125.3], "iao_charge": 0.75}, {"atom": "Zn37", "bonds_angstrom": {"O117": 1.989, "O137": 1.999, "O220": 2.028, "O127": 2.038}, "bond_angles_degrees": [101.9, 102.3, 103.4, 111.6, 113.3, 122.0], "iao_charge": 1.49, "iao_charge_in_the_clean_stack": 1.5}, {"atom": "O210", "bonds_angstrom": {"Hf175": 1.966, "Hf182": 2.141, "Hf158": 2.26}, "bond_angles_degrees": [94.1, 104.0, 144.9], "iao_charge": -0.78, "iao_charge_in_the_clean_stack": -0.84}, {"atom": "Zn45", "bonds_angstrom": {"O198": 1.928, "O257": 2.001, "O249": 2.029, "O222": 2.208}, "bond_angles_degrees": [85.1, 107.4, 113.6, 113.7, 113.7, 119.7], "iao_charge": 1.48, "iao_charge_in_the_clean_stack": 1.5}, {"atom": "O242", "bonds_angstrom": {"Hf179": 1.988, "In17": 2.113, "Hf147": 2.161}, "bond_angles_degrees": [92.3, 109.0, 128.6], "iao_charge": -0.78, "iao_charge_in_the_clean_stack": -0.9}, {"atom": "Zn54", "bonds_angstrom": {"O260": 1.876, "O99": 2.019, "O69": 2.078, "O206": 2.133}, "bond_angles_degrees": [77.1, 77.9, 102.5, 115.9, 140.0, 145.1], "iao_charge": 1.52, "iao_charge_in_the_clean_stack": 1.54}, {"atom": "O255", "bonds_angstrom": {"C264": 1.232, "Hf151": 2.207}, "bond_angles_degrees": [101.5], "iao_charge": -0.47, "iao_charge_in_the_clean_stack": -0.86}, {"atom": "Zn60", "bonds_angstrom": {"O208": 1.874, "O252": 1.884, "O223": 2.194}, "bond_angles_degrees": [87.5, 99.5, 157.0], "iao_charge": 1.47, "iao_charge_in_the_clean_stack": 1.48}], "new_bonds_angstrom": {"Ga3–O67": 2.18, "Zn45–O222": 2.21, "O94–Hf173": 2.58, "O108–C264": 1.3, "O115–Hf177": 2.1, "Hf151–O231": 2.1, "Hf158–O210": 2.26, "Hf171–O227": 2.43, "Hf179–O198": 2.49, "O211–C264": 1.31, "O255–C264": 1.23}, "broken_bonds_angstrom": {"Zn37–O210": 3.19, "Zn45–O242": 3.03, "Zn54–O255": 3.09, "Zn60–O222": 2.87, "O70–Hf153": 2.91, "O70–Hf157": 3.31, "O115–Hf172": 2.93, "Hf146–O224": 2.99, "Hf147–O255": 3.11, "Hf150–O196": 3.03, "Hf161–O251": 2.83, "Hf177–O260": 3.59}, "largest_move_of_a_host_atom_angstrom": {"within 5 Å": 1.18, "beyond": 0.94}, "included_correction_for_periodic_images_eV": 0.77, "near_atoms_angstrom": {"O255": [-0.67, 0.31, -0.69], "C264": [-0.67, -0.76, -1.3], "O242": [1.85, 0.18, -0.2], "O108": [0.17, -1.73, -1.12], "O249": [0.78, 0.55, 2.56], "O263": [-2.78, -0.64, 0.33], "Zn45": [1.09, -1.43, 2.25], "O211": [-1.51, -0.98, -2.29], "O257": [-0.35, -2.53, 1.4], "Hf151": [-2.77, 0.96, -0.94], "Hf147": [1.91, 1.72, -1.71], "In17": [2.33, 1.55, 1.33], "O99": [1.08, 3.05, -0.35], "O224": [0.93, 0.5, -3.12], "Hf179": [2.88, -1.39, -0.83], "In18": [-2.06, -1.47, 2.15], "O260": [-2.2, 2.74, -0.14], "Zn54": [-0.74, 3.37, -1.15], "O126": [-2.25, 0.48, 2.83], "O198": [2.86, -1.85, 1.62], "O69": [0.44, 3.03, -2.82], "O222": [0.54, -2.49, 4.11], "O252": [-3.05, -1.94, 4.1], "O206": [-1.69, 4.58, -2.63], "O223": [-1.64, -4.62, 3.36], "Zn60": [-2.07, -3.25, 5.02], "O208": [-1.78, -4.7, 6.18], "Hf158": [1.94, 1.45, -7.69], "Hf182": [2.28, -1.42, -9.11], "O210": [1.72, 0.54, -9.75], "Hf175": [2.16, 2.03, -10.96], "O117": [3.08, -1.77, -11.06], "O127": [0.18, -1.76, -12.23], "Zn37": [2.03, -0.96, -12.55], "O137": [2.66, -1.97, 12.41], "O220": [2.0, 1.04, -12.88]}}, "higher_forms_without_the_electronic_search": {"r²SCAN": [{"eV_higher": 0.21, "net_spin_moment_mu_B": 0, "new_bonds_angstrom": {"Zn45–O222": 2.05, "Zn60–O74": 2.15, "O94–Hf173": 2.69, "O108–C264": 1.26, "Hf151–O231": 2.64, "Hf158–O210": 2.3, "Hf171–O227": 2.42, "Hf179–O198": 2.34, "O242–C264": 1.33, "O255–C264": 1.25}, "broken_bonds_angstrom": {"Zn37–O210": 3.14, "Zn45–O242": 3.07, "Zn54–O255": 2.85, "Zn60–O222": 2.97, "Zn60–O223": 2.61, "O108–Hf179": 2.94, "Hf147–O255": 2.89, "Hf150–O196": 2.95, "Hf178–O237": 2.84}}, {"eV_higher": 0.27, "net_spin_moment_mu_B": 0, "new_bonds_angstrom": {"In18–O108": 2.32, "Zn45–O108": 2.21, "Zn45–O222": 2.05, "Zn54–O120": 2.15, "Zn60–O74": 2.13, "O94–Hf173": 2.54, "O108–C264": 1.22, "O115–Hf177": 2.13, "Hf151–O231": 2.33, "Hf158–O210": 2.25, "Hf171–O227": 2.41, "Hf179–O198": 2.22, "Hf180–O214": 2.56, "Hf183–O237": 2.15, "O242–C264": 1.35, "O255–C264": 1.27}, "broken_bonds_angstrom": {"Zn37–O210": 3.17, "Zn41–O222": 2.54, "Zn45–O242": 3.19, "Zn54–O69": 2.47, "Zn54–O255": 2.94, "Zn60–O222": 2.89, "Zn60–O223": 2.81, "O70–Hf153": 3.1, "O108–Hf146": 4.25, "O108–Hf179": 3.57, "O108–Hf183": 3.55, "O115–Hf172": 2.92, "Hf150–O196": 3.02, "Hf152–O237": 2.94, "Hf178–O237": 3.96}}, {"eV_higher": 0.62, "net_spin_moment_mu_B": 0, "new_bonds_angstrom": {"In18–O226": 2.29, "Zn45–O222": 2.01, "Zn60–O74": 2.04, "O94–Hf173": 2.28, "O108–C264": 1.26, "Hf158–O210": 2.29, "Hf171–O227": 2.74, "Hf179–O198": 2.74, "Hf179–O202": 2.27, "Hf183–O237": 2.42, "O242–C264": 1.27, "O257–C264": 1.29}, "broken_bonds_angstrom": {"In17–O242": 3.19, "Zn30–O126": 3.33, "Zn37–O210": 3.11, "Zn41–O257": 2.78, "Zn45–O242": 2.47, "Zn51–O226": 2.8, "Zn60–O222": 2.84, "Zn60–O223": 2.84, "O94–Hf178": 3.12, "O108–Hf146": 3.27, "O108–Hf179": 3.75, "Hf147–O229": 3.13, "Hf147–O242": 3.44, "Hf150–O196": 2.9, "Hf178–O237": 3.6, "Hf183–O257": 3.61}}, {"eV_higher": 0.85, "net_spin_moment_mu_B": 0, "new_bonds_angstrom": {"Zn41–Zn45": 2.67, "Zn45–O222": 1.96, "Hf171–O227": 2.41, "O242–C264": 1.33, "O249–C264": 1.3, "O255–C264": 1.23}, "broken_bonds_angstrom": {"In16–O216": 2.73, "Zn23–O249": 3.03, "Zn41–O222": 2.51, "Zn45–O242": 3.53, "Zn45–O249": 3.2, "Zn54–O255": 2.92, "Zn60–O222": 2.7, "Zn60–O223": 2.51, "Zn63–O215": 2.91, "O94–Hf178": 3.1, "Hf147–O255": 3.14}}]}}, {"charge": "+3", "formation_energy_eV": {"HSE06": -5.09, "HISS": -6.64, "r²SCAN": -2.38}, "in_HSE06": {"net_spin_moment_mu_B": 1, "atoms": [{"atom": "C264", "bonds_angstrom": {"O255": 1.307, "O108": 1.386, "O242": 1.392}, "bond_angles_degrees": [106.6, 108.7, 122.1], "iao_charge": 0.46}, {"atom": "Zn45", "bonds_angstrom": {"O198": 1.934, "O257": 2.007, "O249": 2.105, "O222": 2.108}, "bond_angles_degrees": [86.6, 108.2, 110.3, 114.0, 117.6, 118.4], "iao_charge": 1.47, "iao_charge_in_the_clean_stack": 1.5}, {"atom": "O242", "bonds_angstrom": {"C264": 1.392, "Hf179": 2.137, "In17": 2.292, "Hf147": 2.334}, "bond_angles_degrees": [88.3, 103.6, 104.8, 105.1, 123.0, 125.5], "iao_charge": -0.58, "iao_charge_in_the_clean_stack": -0.9}, {"atom": "Zn54", "bonds_angstrom": {"O260": 1.95, "O99": 1.987, "O69": 2.065, "O206": 2.091}, "bond_angles_degrees": [78.4, 78.8, 84.3, 122.4, 135.2, 140.4], "iao_charge": 1.51, "iao_charge_in_the_clean_stack": 1.54}, {"atom": "O255", "bonds_angstrom": {"C264": 1.307, "Hf151": 2.08, "Hf147": 2.744}, "bond_angles_degrees": [88.5, 129.0, 133.2], "iao_charge": -0.56, "iao_charge_in_the_clean_stack": -0.86}, {"atom": "Zn60", "bonds_angstrom": {"O208": 1.874, "O252": 1.892, "O74": 2.176}, "bond_angles_degrees": [98.6, 103.8, 153.6], "iao_charge": 1.47, "iao_charge_in_the_clean_stack": 1.48}, {"atom": "O222", "bonds_angstrom": {"Ga5": 1.9, "Zn65": 1.96, "Zn45": 2.108}, "bond_angles_degrees": [101.2, 110.8, 132.1], "iao_charge": -1.16, "iao_charge_in_the_clean_stack": -1.16}, {"atom": "O223", "bonds_angstrom": {"Zn41": 1.905, "Zn58": 1.971, "In13": 2.096}, "bond_angles_degrees": [97.9, 103.1, 132.3], "iao_charge": -1.23, "iao_charge_in_the_clean_stack": -1.25}], "new_bonds_angstrom": {"Zn45–O222": 2.11, "Zn60–O74": 2.18, "O108–C264": 1.39, "Hf171–O227": 2.58, "Hf179–O198": 2.54, "O242–C264": 1.39, "O255–C264": 1.31}, "broken_bonds_angstrom": {"Zn45–O242": 3.0, "Zn54–O255": 2.96, "Zn60–O222": 2.92, "Zn60–O223": 2.59}, "largest_move_of_a_host_atom_angstrom": {"within 5 Å": 0.93, "beyond": 0.46}, "hirshfeld_spins": {"C264": 0.5, "O255": 0.13, "O108": 0.09, "O242": 0.08}, "hyperfine_couplings_MHz": [{"atom": "C264", "isotope": "C-13", "isotropic": 446.1, "principal_values": [383.3, 384.7, 570.3]}, {"atom": "O255", "isotope": "O-17", "isotropic": -37.6, "principal_values": [-79.3, -17.3, -16.3]}, {"atom": "O108", "isotope": "O-17", "isotropic": -40.4, "principal_values": [-69.0, -26.4, -25.7]}, {"atom": "O242", "isotope": "O-17", "isotropic": -43.2, "principal_values": [-66.1, -32.2, -31.4]}], "localised_orbitals": [{"eV": 1.64, "spin": "up", "filling": 1.0, "share_on_the_near_atoms": 0.93, "largest_shares": {"C264": 0.44, "O255": 0.17, "O108": 0.11, "O242": 0.09}}], "included_correction_for_periodic_images_eV": 0.52, "near_atoms_angstrom": {"C264": [0.31, -0.39, -0.26], "O255": [-0.47, 0.56, -0.71], "O242": [1.6, 0.11, -0.13], "O108": [0.41, -1.61, -0.89], "O249": [0.82, 0.6, 2.61], "O263": [-2.74, -0.55, 0.26], "Hf151": [-2.43, 0.6, -1.41], "O257": [-0.35, -2.53, 1.5], "Zn45": [1.12, -1.47, 2.37], "Hf147": [1.76, 1.78, -1.75], "In17": [2.29, 1.64, 1.43], "O211": [-1.75, -0.93, -2.56], "O224": [0.85, 0.43, -3.1], "In18": [-2.04, -1.41, 2.11], "O99": [0.94, 3.15, -0.35], "Hf179": [2.87, -1.44, -0.88], "O126": [-2.22, 0.52, 2.81], "Zn54": [-0.81, 3.46, -1.22], "O198": [2.87, -1.82, 1.64], "O260": [-2.6, 2.71, -1.03], "O69": [0.39, 3.06, -2.85], "O222": [0.58, -2.43, 4.17], "Zn41": [0.07, -4.18, 2.69], "Zn65": [0.15, -0.89, 5.31], "O252": [-3.02, -1.9, 4.1], "O206": [-1.7, 4.67, -2.68], "Zn58": [-2.72, -4.78, 1.65], "O223": [-1.66, -4.69, 3.31], "Zn60": [-2.06, -3.04, 5.26], "Ga5": [1.41, -3.8, 5.18], "In13": [-1.05, 4.84, 4.67], "O74": [-1.18, -1.53, 6.56], "O208": [-1.79, -4.64, 6.2]}}, "change of HSE06's formation energy in a cell of twice the area, eV": -0.2, "higher_forms_without_the_electronic_search": {"r²SCAN": [{"eV_higher": 0.39, "net_spin_moment_mu_B": 1, "new_bonds_angstrom": {"Zn45–O222": 2.08, "Zn60–O74": 2.15, "Hf151–O231": 2.64, "Hf171–O227": 2.38, "O242–C264": 1.28, "O255–C264": 1.22}, "broken_bonds_angstrom": {"Zn45–O242": 3.07, "Zn54–O255": 2.77, "Zn60–O222": 2.83, "Zn60–O223": 2.62, "O94–Hf178": 3.12, "Hf147–O255": 2.9}}, {"eV_higher": 0.44, "net_spin_moment_mu_B": 1, "new_bonds_angstrom": {"Zn45–O222": 1.98, "Hf171–O227": 2.48, "O242–C264": 1.39, "O249–C264": 1.41, "O255–C264": 1.3}, "broken_bonds_angstrom": {"Zn23–O249": 3.05, "Zn41–O222": 2.47, "Zn45–O242": 3.37, "Zn45–O249": 3.09, "Zn54–O255": 2.67, "Zn60–O222": 2.78, "Zn63–O215": 2.79, "O94–Hf178": 3.08, "Hf147–O255": 2.91}}]}}, {"charge": "+2", "formation_energy_eV": {"HSE06": -3.12, "HISS": -4.19, "r²SCAN": -1.24}, "in_HSE06": {"net_spin_moment_mu_B": 0, "atoms": [{"atom": "C264", "bonds_angstrom": {"O255": 1.257, "O242": 1.337, "In18": 2.398}, "bond_angles_degrees": [110.9, 114.9, 134.0], "iao_charge": 0.3}, {"atom": "In18", "bonds_angstrom": {"O126": 2.077, "O263": 2.079, "O257": 2.105, "O197": 2.165, "C264": 2.398}, "iao_charge": 1.0, "iao_charge_in_the_clean_stack": 1.07}, {"atom": "O252", "bonds_angstrom": {"Zn60": 1.837, "Zn52": 1.907, "Zn51": 1.913}, "bond_angles_degrees": [99.5, 121.0, 121.4], "iao_charge": -1.35, "iao_charge_in_the_clean_stack": -1.24}, {"atom": "Zn41", "bonds_angstrom": {"O223": 1.892, "O244": 1.982, "O257": 2.045, "O73": 2.074}, "bond_angles_degrees": [79.2, 94.7, 103.9, 108.6, 123.5, 149.8], "iao_charge": 1.5, "iao_charge_in_the_clean_stack": 1.51}, {"atom": "O222", "bonds_angstrom": {"Ga5": 1.892, "Zn65": 1.945, "Zn45": 1.992}, "bond_angles_degrees": [103.8, 114.3, 126.4], "iao_charge": -1.16, "iao_charge_in_the_clean_stack": -1.16}, {"atom": "Zn45", "bonds_angstrom": {"O198": 1.881, "O222": 1.992, "O257": 2.039, "O249": 2.204}, "bond_angles_degrees": [94.1, 105.8, 106.8, 108.8, 116.2, 125.5], "iao_charge": 1.48, "iao_charge_in_the_clean_stack": 1.5}, {"atom": "O242", "bonds_angstrom": {"C264": 1.337, "Hf179": 2.255, "In17": 2.437, "Hf147": 2.441}, "bond_angles_degrees": [87.9, 98.1, 101.0, 113.5, 113.6, 129.4], "iao_charge": -0.56, "iao_charge_in_the_clean_stack": -0.9}, {"atom": "Zn54", "bonds_angstrom": {"O99": 1.994, "O260": 2.018, "O206": 2.116, "O69": 2.296}, "bond_angles_degrees": [72.8, 73.9, 81.1, 107.1, 129.4, 140.5], "iao_charge": 1.52, "iao_charge_in_the_clean_stack": 1.54}], "new_bonds_angstrom": {"In18–C264": 2.4, "Zn45–O222": 1.99, "Zn60–O74": 2.13, "Hf171–O227": 2.52, "O242–C264": 1.34, "O255–C264": 1.26}, "broken_bonds_angstrom": {"In18–O252": 3.35, "Zn41–O222": 2.52, "Zn45–O242": 3.13, "Zn54–O255": 2.97, "Zn60–O222": 3.04, "Zn60–O223": 2.95}, "largest_move_of_a_host_atom_angstrom": {"within 5 Å": 1.15, "beyond": 0.62}, "localised_orbitals": [{"eV": 0.0, "spin": "both", "filling": 1.0, "share_on_the_near_atoms": 0.68, "largest_shares": {"C264": 0.26, "O255": 0.1, "O257": 0.09, "O242": 0.07}}, {"eV": 4.89, "spin": "both", "filling": 0.0, "share_on_the_near_atoms": 0.57, "largest_shares": {"C264": 0.25, "O255": 0.08, "O242": 0.04}}], "included_correction_for_periodic_images_eV": 0.16, "near_atoms_angstrom": {"C264": [0.0, 0.0, 0.0], "O255": [-0.54, 0.85, -0.75], "O242": [1.33, 0.04, -0.11], "In18": [-1.52, -1.2, 1.41], "O108": [0.75, -2.29, -1.4], "O249": [0.91, 0.51, 2.68], "O263": [-2.91, -0.31, 0.14], "Hf147": [1.61, 1.83, -1.75], "O257": [-0.04, -2.7, 1.36], "Hf151": [-2.57, 0.69, -1.6], "In17": [2.4, 1.5, 1.53], "O224": [0.79, 0.45, -3.12], "O211": [-1.81, -0.95, -2.52], "Hf179": [2.74, -1.46, -1.03], "Zn45": [1.27, -1.66, 2.52], "O99": [0.81, 3.22, -0.36], "O126": [-2.06, 0.37, 2.66], "O198": [3.0, -1.84, 1.8], "O260": [-2.71, 2.75, -1.13], "Zn54": [-0.97, 3.78, -1.08], "O69": [0.27, 3.09, -2.89], "O197": [-2.97, -2.8, 1.21], "O222": [0.63, -2.47, 4.22], "Zn41": [0.13, -4.32, 2.58], "O244": [0.97, -5.02, 0.93], "Zn65": [0.12, -0.94, 5.31], "O252": [-3.07, -1.92, 4.3], "Zn51": [-4.12, -2.63, 2.87], "O206": [-1.83, 4.67, -2.8], "O223": [-1.6, -4.83, 3.16], "Zn60": [-2.11, -3.01, 5.43], "Zn52": [-4.3, -0.63, 4.98], "Ga5": [1.47, -3.87, 5.18], "O73": [1.12, -5.33, 4.1]}}, "change of HSE06's formation energy in a cell of twice the area, eV": 0.01, "higher_forms_without_the_electronic_search": {"r²SCAN": [{"eV_higher": 0.12, "net_spin_moment_mu_B": 0, "new_bonds_angstrom": {"Zn54–O120": 2.19, "Hf147–C264": 2.31, "Hf171–O227": 2.41, "O242–C264": 1.37, "O255–C264": 1.24}, "broken_bonds_angstrom": {"Zn54–O69": 2.5, "Zn54–O255": 3.68, "Hf146–O224": 2.85, "Hf147–O242": 3.13, "Hf147–O255": 3.23}}, {"eV_higher": 0.89, "net_spin_moment_mu_B": 0, "new_bonds_angstrom": {"Zn45–C264": 2.02, "Hf171–O227": 2.48, "Hf179–O198": 2.68, "O242–C264": 1.51, "O249–C264": 1.48, "O255–C264": 1.33}, "broken_bonds_angstrom": {"Zn23–O249": 2.93, "Zn45–O242": 2.51, "Zn45–O249": 2.76, "Zn54–O255": 2.88, "Zn63–O215": 2.35, "O94–Hf178": 3.09, "Hf147–O255": 3.06}}, {"eV_higher": 1.22, "net_spin_moment_mu_B": 0, "new_bonds_angstrom": {"Zn38–O209": 2.23, "Zn45–O222": 2.13, "Zn45–C264": 2.05, "Zn51–O93": 2.25, "O108–C264": 1.27, "Hf155–O253": 2.67, "Hf158–O210": 2.37, "Hf179–O188": 2.07, "Hf179–O198": 2.48, "O242–C264": 1.32}, "broken_bonds_angstrom": {"In17–O242": 2.57, "Zn37–O210": 3.08, "Zn42–O188": 2.97, "Zn45–O242": 2.85, "Zn60–O222": 3.08, "O108–Hf179": 3.09, "O119–Hf171": 2.99, "Hf147–O229": 3.22, "Hf166–O207": 2.86}}]}}], "charges_tried_and_not_held": {"r²SCAN": {"0": "an electron lay in the stack's own empty states, wholly or in part"}}, "agreement_of_the_functionals": {"formation_energies_of_one_sign": "3 of 3"}, "run_times": ["r²SCAN relaxation in our DFT code, 9 runs (263 to 264 atoms): 108 to 1,533 s each on 16 vCPUs (AMD EPYC, Intel Xeon, Intel Xeon 6975P-C, Intel Xeon Platinum 8259CL).", "search of the defect's forms with the learned potential PET-MAD, 2 runs (264 atoms): 317 to 419 s each on 16 vCPUs (Intel Xeon).", "r²SCAN single point with a search for lower states in our DFT code (263 atoms): 173 s on 32 vCPUs (AMD EPYC).", "r²SCAN rough single points on the proposed forms in our DFT code, 5 runs (264 atoms): 170 to 1,138 s each on 16 vCPUs (AMD EPYC, AMD EPYC 9755, Intel Xeon, Intel Xeon 6975P-C).", "r²SCAN relaxation in our DFT code, 13 runs (263 to 264 atoms): 17 to 43 s each on one H100.", "relaxations with a learned potential, and not DFT, 6 runs (264 atoms): 5 to 22 s each on one shared H100.", "r²SCAN single point with a search for lower states in our DFT code, 4 runs (264 atoms): 19 to 35 s each on one H100.", "HSE06 relaxation in our DFT code, 2 runs (263 to 526 atoms): 42 to 44 s each on one H200.", "HSE06 single point with a search for lower states in our DFT code (263 atoms): 1,211 s on 32 vCPUs (AMD EPYC).", "HSE06 relaxation in our DFT code, 7 runs (264 to 527 atoms): 25 to 171 s each on one H100.", "HSE06 single point with a search for lower states in our DFT code, 5 runs (264 atoms): 63 to 68 s each on one H100.", "HISS single point with a search for lower states in our DFT code, 3 runs (264 atoms): 73 to 91 s each on one H100.", "HISS single point with a search for lower states in our DFT code (263 atoms): 1,617 s on 32 vCPUs (AMD EPYC).", "TASK single point with a search for lower states in our DFT code, 3 runs (264 atoms): 20 to 25 s each on one H100.", "TASK single point with a search for lower states in our DFT code (263 atoms): 174 s on 32 vCPUs (AMD EPYC)."]}